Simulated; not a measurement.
{"formula": "Al4Sb3As", "space_group": "P-43m", "property": "a dopant's or impurity's charge states, levels and formation energy", "of": {"defect": "V on Al's site"}, "series": ["Guests on Al's site in Al4Sb3As (P-43m)", "V on Al's site in different crystals"], "results": {"r²SCAN+rVV10": {"method": {"name": "r²SCAN+rVV10 supercell at one k-point, searched from several starting structures in PBEsol, corrected for its size, and set against HSE06's band edges, with the energies of the states that are stable or nearly so from a larger supercell of 96 atoms at four k-points", "program": "VASP 6.6.1 for the supercells and the alignment of the band edges, and our DFT code for the host's permittivities, gap in HSE06 and competing phases, with our own scripts for the search, the relaxations and the size correction", "known_error": "As it's run here, against 45 measured levels of 3d metals on a site (19 in Si or Ge), this method was 0.21 eV off on average, or 17% of the gap (101% at worst), and mostly too high, where guessing mid-gap is 24% off. Any that it didn't find in the gap (8) count as at its edge. That missed our pass mark, since it often mistook the change from one guest to another. As it's run here, 30 levels of 3d metals were 0.19 eV from measured ones on average, or 22% of their mean depth, and mostly too high. Any that it didn't find in the gap (1) count as at its edge. The tests of the method as it's run here weren't blind: the calculation, and our rules for which values count, were refined after results on those cases had been seen, though nothing was fitted to them. With earlier builds and no larger supercell, a blind test passed our mark on 28 levels of Ti to Cu, nearly all in tetrahedral semiconductors, whose depths were 0.18 eV from measured ones on average (21% of the mean depth), though both in gaps of over 3.5 eV were 0.8 eV too high. Formation energies were checked only for 8 interstitial 3d metals in Si, and were 0.43 eV (16%) from measured ones on average, and mostly too low.", "formation_energies": "They are VASP's, all lowered by 0.01 eV, which is our DFT code's difference from it on single points at a charge of 0, each with its own elements. That is because VASP's PAW files here are lighter."}, "values": {"host_band_gap_in_HSE06_eV": 1.42, "stable_charges": [0, -1], "transition_levels": [{"charges": "0/-1", "above_valence_band_eV": 1.11, "below_conduction_band_eV": 0.32}], "formation_energy_with_fermi_level_at_valence_band_top_eV": {"+2": 2.08, "0": 1.34, "-1": 2.45, "-2": 4.56}, "formation_energy_with_fermi_level_in_mid_gap_eV": 1.34, "growth_for_these_energies": {"favours_the_defect": "most", "chemical_potentials_from_elements_at_0_K_eV": {"V": -0.44, "Al": -0.3}, "in_equilibrium_with": ["the phases into which the crystal would decompose, in its place", "solid AlAs from the Materials Project", "solid VAs from the Materials Project"]}, "unpaired_electrons": {"0": 2, "-1": 3}, "capture_of_a_carrier": {"check_of_the_relaxation_energy": {"method": "r²SCAN+rVV10 in VASP, on its own structures, corrected for each cell's size", "in_the_first_supercell_at_one_k_point_eV": 0.13, "in_96_atoms_with_four_k_points_eV": 0.13}, "charge_before": -1, "captures": "hole", "zero_phonon_line_eV": 1.11, "relaxation_energy_eV": 0.13, "mean_phonon_energy_meV": 24, "huang_rhys_factor": 5.5, "classical_barrier_to_nonradiative_capture_eV": 1.81, "emission_peak_if_radiative_eV": 0.98, "emission_width_at_300_K_eV": 0.2}}, "bader_charges": {"method": "Bader's partition of r²SCAN+rVV10's density in our DFT code, on VASP's structures and spins, in units of e. They are usually much smaller than formal charges.", "by_the_cell's_charge": {"0": {"guest": 1.11, "atom_that_it_replaces": 1.91, "nearest_neighbours": [{"element": "Sb", "count": 3, "mean_charge": -1.65, "in_the_perfect_crystal": -1.87}, {"element": "As", "count": 1, "mean_charge": -1.86, "in_the_perfect_crystal": -2.03}]}, "−1": {"guest": 0.99, "atom_that_it_replaces": 1.91, "nearest_neighbours": [{"element": "Sb", "count": 3, "mean_charge": -1.73, "in_the_perfect_crystal": -1.87}, {"element": "As", "count": 1, "mean_charge": -1.98, "in_the_perfect_crystal": -2.03}]}}}, "second_code": {"method": "Our DFT code repeated the stable states in r²SCAN+rVV10 as single points on VASP's structures and spins, with its own PAW files and its own energies of the elements. It then searched each for a lower electronic state, with the spin free and the atoms held. The structures, the band edges, any change in a larger supercell and any hydrogen-like estimate are taken from the first calculation, so those aren't checked.", "levels_above_valence_band": {"(0/−1)": {"VASP_eV": 1.11, "dft_eV": 1.11, "difference_as_percent_of_the_gap": 0.3}}, "formation_energy_from_the_elements_in_mid_gap": {"VASP_eV": 1.21, "dft_eV": 1.2, "difference_as_percent": -1.0}, "search_by_charge": {"0": "It found no state more than 0.05 eV lower.", "−1": "It found no state more than 0.05 eV lower."}}}, "HSE06": {"method": {"name": "HSE06 supercell at one k-point, with the atoms relaxed from where r²SCAN+rVV10 left them after a search in PBEsol, and corrected for its size, with r²SCAN+rVV10's changes of energy in a larger supercell of 96 atoms at four k-points", "program": "Our DFT code, after the semilocal runs in VASP 6.6.1, with our own scripts for the search, the relaxations and the size correction", "known_error": "As it's run here, against 45 measured levels of 3d metals on a site (19 in Si or Ge), this method was 0.18 eV off on average, or 16% of the gap (101% at worst), where guessing mid-gap is 24% off. Any that it didn't find in the gap (7) count as at its edge. That missed our pass mark, since it often mistook the change from one guest to another. As it's run here, 30 levels of 3d metals were 0.18 eV from measured ones on average, or 21% of their mean depth. Any that it didn't find in the gap (5) count as at its edge. The tests of the method as it's run here weren't blind: the calculation, and our rules for which values count, were refined after results on those cases had been seen, though nothing was fitted to them."}, "values": {"host_band_gap_eV": 1.42, "stable_charges": [0, -1], "transition_levels": [{"charges": "0/-1", "above_valence_band_eV": 0.88, "below_conduction_band_eV": 0.55}], "capture_of_a_carrier": {"check_of_the_relaxation_energy": {"method": "r²SCAN+rVV10 in VASP, on its own structures, corrected for each cell's size", "in_the_first_supercell_at_one_k_point_eV": 0.13, "in_96_atoms_with_four_k_points_eV": 0.13}, "charge_before": -1, "captures": "hole", "zero_phonon_line_eV": 0.88, "relaxation_energy_eV": 0.16, "mean_phonon_energy_meV": 25, "huang_rhys_factor": 6.3, "classical_barrier_to_nonradiative_capture_eV": 0.83, "emission_peak_if_radiative_eV": 0.72, "emission_width_at_300_K_eV": 0.22}}}, "DD-RSH-CAM": {"method": {"name": "DD-RSH-CAM supercell at one k-point, with the atoms relaxed from where r²SCAN+rVV10 left them after a search in PBEsol, and corrected for its size, with r²SCAN+rVV10's changes of energy in a larger supercell of 96 atoms at four k-points", "program": "Our DFT code, after the semilocal runs in VASP 6.6.1, with our own scripts for the search, the relaxations and the size correction", "known_error": "As it's run here, against 42 measured levels of 3d metals on a site (19 in Si or Ge), this method was 0.23 eV off on average, or 19% of the gap (89% at worst), where guessing mid-gap is 24% off. Any that it didn't find in the gap (7) count as at its edge. That missed our pass mark, since it often mistook the change from one guest to another. It gave no value for 3 more. As it's run here, 27 levels of 3d metals were 0.44 eV from measured ones on average, or 51% of their mean depth. We count that as a miss. Any that it didn't find in the gap (7) count as at its edge. It gave no value for 3 more, which may be the harder ones. The tests of the method as it's run here weren't blind: the calculation, and our rules for which values count, were refined after results on those cases had been seen, though nothing was fitted to them."}, "values": {"host_band_gap_eV": 1.47, "stable_charges": [0, -1], "transition_levels": [{"charges": "0/-1", "above_valence_band_eV": 0.65, "below_conduction_band_eV": 0.82}], "capture_of_a_carrier": {"check_of_the_relaxation_energy": {"method": "r²SCAN+rVV10 in VASP, on its own structures, corrected for each cell's size", "in_the_first_supercell_at_one_k_point_eV": 0.15, "in_96_atoms_with_four_k_points_eV": 0.15}, "charge_before": 0, "captures": "electron", "zero_phonon_line_eV": 0.82, "relaxation_energy_eV": 0.18, "mean_phonon_energy_meV": 26, "huang_rhys_factor": 7.0, "classical_barrier_to_nonradiative_capture_eV": 0.57, "emission_peak_if_radiative_eV": 0.64, "emission_width_at_300_K_eV": 0.24}}}}, "formation_energy_from_the_elements_in_mid_gap": {"about": "The guest comes from its element at 0 K, and any atom that it replaces returns to its own, so no compound limits their chemical potentials. The Fermi level is in the middle of HSE06's gap, and each method has its own lowest charge there. The elements have r²SCAN's structures and magnetic orders in each method, but for weak moments and moves worth under 0.05 eV, and any change that r²SCAN found in a larger supercell is added in each. Unless it's noted otherwise, the r²SCAN and rev-vdW-DF2 values are VASP's, shifted by our DFT code's difference from it on single points in r²SCAN. The HSE06 value comes from the same code and supercells as its levels, with no dispersion forces. The rev-vdW-DF2 value comes from single points in VASP on r²SCAN's structures and spins, at each charge within 0.5 eV of the lowest in r²SCAN. HSE06's and rev-vdW-DF2's formation energies haven't been checked against measurements. HSE06's value rests on elemental V, and a hybrid is poorly suited to a metal with partly filled d bands.", "r²SCAN+rVV10": {"program": "VASP, shifted towards our DFT code", "charge": 0, "energy_eV": 1.2}, "HSE06": {"program": "our DFT code", "charge": 0, "energy_eV": 0.64, "by_charge_with_fermi_level_at_valence_band_top_eV": {"0": 0.64, "−1": 1.52}}, "rev-vdW-DF2": {"program": "VASP, shifted towards our DFT code", "charge": 0, "energy_eV": 1.73}, "agreement": {"on_the_sign": "they agree", "spread_eV": 1.09, "spread_as_percent_of_the_mean_size": 92}}, "explaining_quantities": {"about": "These are for the first supercell, and the charges that came out stable, except those whose energy is only an estimate. Each functional relaxes from the last one's structure, and stops once it's predicted to gain under 8 meV more (16 in r²SCAN, after its first step), so distances may be a few hundredths of an Å off its own minimum, or still the last one's. One k-point can split bonds that should be equal, by as much as 6% for a soft centre in a narrow gap, and so a splitting of that size doesn't show a real distortion. A guest's move off its site may be false too. Orbitals are Kohn–Sham ones at the supercell's one k-point, which misses the band edges, and count from that functional's own valence-band top with no correction for the cell's charge, so they aren't transition levels. The nearest atoms needn't all be bonded.", "host_band_edges_on_r²SCAN+rVV10's_structure_with_the_mean_potentials_aligned": {"r²SCAN+rVV10": {"valence_band_top_eV": 0.0, "conduction_band_bottom_eV": 1.13}, "HSE06": {"valence_band_top_eV": -0.26, "conduction_band_bottom_eV": 1.17}}, "host_static_permittivity_in_r²SCAN_principal_values": [11.3, 11.3, 11.3], "r²SCAN+rVV10": {"moments_and_shares": "within VASP's atomic spheres", "nearest_atoms_of_the_replaced_atom_Å": {"As": [2.51], "Sb": [2.65, 2.65, 2.65]}, "by_charge": {"0": {"nearest_atoms_Å": {"As": [2.51], "Sb": [2.67, 2.68, 2.68]}, "guest_off_its_site_Å": 0.1, "largest_move_of_a_host_atom_Å": 0.1, "the_cell's_moment_μB": 2, "moment_on_the_guest_μB": 2.09, "highest_filled_orbital": {"eV": -0.35, "percent_on_the_guest": 49}, "lowest_empty_orbital": {"eV": 0.83, "percent_on_the_guest": 76}}, "-1": {"nearest_atoms_Å": {"As": [2.52], "Sb": [2.7, 2.71, 2.72]}, "guest_off_its_site_Å": 0.27, "largest_move_of_a_host_atom_Å": 0.28, "the_cell's_moment_μB": 3, "moment_on_the_guest_μB": 2.48, "highest_filled_orbital": {"eV": 0.61, "percent_on_the_guest": 74}, "lowest_empty_orbital": {"eV": 1.56, "percent_on_the_guest": 65}}}}, "HSE06": {"moments_and_shares": "Hirshfeld's and Voronoi's, in our DFT code", "nearest_atoms_of_the_replaced_atom_Å": {"As": [2.51], "Sb": [2.65, 2.65, 2.65]}, "by_charge": {"0": {"no_atom_moved_in_this_functional": true, "nearest_atoms_Å": {"As": [2.51], "Sb": [2.67, 2.67, 2.67]}, "guest_off_its_site_Å": 0.1, "largest_move_of_a_host_atom_Å": 0.1, "the_cell's_moment_μB": 2, "moment_on_the_guest_μB": 2.19, "highest_filled_orbital": {"eV": -0.51, "percent_on_the_guest": 4}, "lowest_empty_orbital": {"eV": 1.37, "percent_on_the_guest": 54}}, "-1": {"nearest_atoms_Å": {"As": [2.54], "Sb": [2.72, 2.72, 2.73]}, "guest_off_its_site_Å": 0.27, "largest_move_of_a_host_atom_Å": 0.3, "the_cell's_moment_μB": 3, "moment_on_the_guest_μB": 2.73, "highest_filled_orbital": {"eV": 0.2, "percent_on_the_guest": 41}, "lowest_empty_orbital": {"eV": 2.0, "percent_on_the_guest": 13}}}}, "DD-RSH-CAM": {"moments_and_shares": "Hirshfeld's and Voronoi's, in our DFT code", "nearest_atoms_of_the_replaced_atom_Å": {"As": [2.51], "Sb": [2.65, 2.65, 2.65]}, "by_charge": {"0": {"nearest_atoms_Å": {"As": [2.53], "Sb": [2.7, 2.7, 2.7]}, "guest_off_its_site_Å": 0.09, "largest_move_of_a_host_atom_Å": 0.11, "the_cell's_moment_μB": 2, "moment_on_the_guest_μB": 2.22, "highest_filled_orbital": {"eV": -0.54, "percent_on_the_guest": 2}, "lowest_empty_orbital": {"eV": 1.59, "percent_on_the_guest": 50}}, "-1": {"nearest_atoms_Å": {"As": [2.57], "Sb": [2.75, 2.76, 2.76]}, "guest_off_its_site_Å": 0.27, "largest_move_of_a_host_atom_Å": 0.33, "the_cell's_moment_μB": 3, "moment_on_the_guest_μB": 2.79, "highest_filled_orbital": {"eV": -0.14, "percent_on_the_guest": 20}, "lowest_empty_orbital": {"eV": 2.07, "percent_on_the_guest": 5}}}}}, "structure": {"host": {"relaxed_in": "r²SCAN+rVV10", "relaxed_by": "our DFT code", "cell": {"a": 6.035}, "sites": [["Al", "4e", 0.2401, 0.2401, 0.2401], ["Sb", "3c", 0, 0.5, 0.5], ["As", "1a", 0, 0, 0]], "starting_structure": "an ordered model of a disordered alloy, made by putting other elements into a structure from the Materials Project or the Crystallography Open Database and relaxing it with the learned potential PET-OMat"}, "defect_in_r²SCAN+rVV10": {"supercell_vectors_Å": [[-6.035, -6.035, 6.035], [-6.035, 6.035, 6.035], [-6.035, 0.0, -12.07]], "the_16_nearest_atoms_from_the_guest_by_charge_Å": {"0": [["As", -1.45, -1.45, -1.44], ["Sb", 1.62, -1.36, 1.63], ["Sb", 1.63, 1.64, -1.36], ["Sb", -1.36, 1.63, 1.63], ["Al", 0.04, -2.87, -2.86], ["Al", -2.87, 0.05, -2.86], ["Al", -2.88, -2.86, 0.06], ["Al", 3.19, -2.83, 0.06], ["Al", 0.05, -2.83, 3.19], ["Al", 0.05, 3.2, -2.82], ["Al", 3.19, 0.07, -2.83], ["Al", -2.83, 3.2, 0.07], ["Al", -2.84, 0.07, 3.19], ["Al", 3.2, 3.22, 0.07], ["Al", 3.2, 0.07, 3.22], ["Al", 0.06, 3.21, 3.21]], "-1": [["As", -1.49, -1.44, -1.44], ["Sb", 1.7, -1.19, 1.73], ["Sb", 1.7, 1.74, -1.2], ["Sb", -1.22, 1.72, 1.71], ["Al", 0.11, -2.78, -2.78], ["Al", -2.81, 0.15, -2.78], ["Al", -2.82, -2.78, 0.15], ["Al", 3.25, -2.69, 0.19], ["Al", 0.16, -2.69, 3.27], ["Al", 3.26, 0.21, -2.7], ["Al", 0.17, 3.29, -2.7], ["Al", -2.74, 0.22, 3.26], ["Al", -2.73, 3.29, 0.21], ["Al", 3.29, 0.16, 3.32], ["Al", 3.29, 3.33, 0.14], ["Al", 0.12, 3.32, 3.31]]}}}, "notes": {"on all the methods": ["Charges from +2 to −2 were calculated, in a supercell of 48 atoms whose images lie 10.5 Å apart. There, at one mean-value k-point, away from Γ, VASP relaxed 39 defect structures with PBEsol, and then, with r²SCAN+rVV10, the best at each charge that the defect held. A relaxation stops, often at its first step in the second functional, once it is predicted to gain under 4 meV more in the first or 8 meV in the second (16 after its first step), and that gain is counted. One that runs out of steps may have up to 50 meV left. The size correction (after Kumagai and Oba) uses a static permittivity of 11.3. Of the structures in PBEsol, 12 began from random distortions, at charges of +1, 0 and −1. Where PBEsol left other forms near the best there, the lowest few were relaxed in r²SCAN+rVV10 too. That stage found no clearly lower state that is counted.", "Only the nearest neighbours are listed, so longer bonds may be left out.", "Every value leaves out spin–orbit coupling, which in r²SCAN+rVV10 narrows the host's gap by 0.18 eV (16%).", "The host was relaxed with its symmetry kept. On a coarser k-mesh that both codes took, VASP's gap with the supercell's PAW files differs from our DFT code's in HSE06 by +0.018 eV (+1.3%), and in DD-RSH-CAM by +0.088 eV (+6.0%). The conduction-band bottom is set by our DFT code's gap, so depths below it from VASP's cells would change by as much against VASP's own.", "DD-RSH-CAM's share of exact exchange comes from the electronic permittivity in r²SCAN, and wasn't made self-consistent. Fitted to the screening in the random-phase approximation on r²SCAN's bands, its inverse range is 1.16 Å⁻¹.", "The search can still miss a lower structure. In 91 settled defects of a random sample, twelve further random starting structures at each charge that they held lowered the least energy at some Fermi level by over 0.1 eV in 11, in r²SCAN's first supercell. The median of those falls was 0.4 eV (17% of the gap), and the largest 1.9 eV. Counting unstable charges too, 27 of 424 states fell by over 0.1 eV. This record's values include no such further random structures.", "To scale any error here, 0.1 eV is 7% of this crystal's gap in HSE06. The tests and other runs of ours that the methods' notes cite mostly used earlier builds of the programs."], "on r²SCAN+rVV10": ["Aligned by the mean electrostatic potential, HSE06's valence-band top lies 0.26 eV below r²SCAN+rVV10's, and its conduction-band bottom 0.04 eV above r²SCAN+rVV10's, whose gap is 1.13 eV with the supercell's settings. Unless it is said below, a deep level stays put while those edges move, so its depth changes by that edge's shift.", "With r²SCAN+rVV10, VASP also relaxed the states that are stable or nearly so in a larger supercell, of 96 atoms whose images lie 14.8 Å apart, and corrected them likewise. That changed their energies by −0.13 eV at 0 and −0.06 eV at −1. In that cell they and the perfect crystal were last relaxed with four k-points in place of one, which by itself changed their energies by up to 0.04 eV. One more state was run in that cell, but at a charge of +1, a carrier that was held in the first cell didn't stay localised there by our test, which can be too strict, so its energy is less sure. The results include those changes, while the structures and the relaxation that follows a capture are the first cell's. Any other charge takes the change of the nearest one that was repeated. Counting from the valence-band top, the first cell alone gave (0/−1) at 1.04 eV. A still larger cell might move the formation energy by up to as much again, either way.", "No positive state was found to be stable in the gap (though the crossing (+1/0) lies only 0.16 eV inside the valence band).", "At a charge of 0, with two unpaired electrons and 88% of the atoms' spin on one V, it has 1 As at 2.51 Å and 3 Sb at 2.67 Å, where Al had 1 As at 2.51 Å and 3 Sb at 2.65 Å. At a charge of −1, with three unpaired electrons and 91% of the atoms' spin on one V, it has 1 As at 2.52 Å and 3 Sb at 2.71 Å, where Al had 1 As at 2.51 Å and 3 Sb at 2.65 Å, and lies 0.3 Å off the site.", "These energies put the crystal 26 meV per atom above its competing phases of other formulas, which is within the functional's error, so it is taken as level with them, which narrows the chemical potentials' range or fixes them.", "At a charge of −1 the defect can capture a hole from the valence-band top, which frees 1.11 eV. The atoms then move, by 2.6 amu^½ Å in mass-weighted distance, and give 0.13 eV to phonons, so the emission peaks at 0.98 eV. Of that relaxation, 0.02 eV is the correction for the cell's size, mostly for the ions' polarisation beyond it. The motion and its forces are only those within the cell. By the forces that set off that motion, the phonons' mean energy is 24 meV, and so the Huang–Rhys factor is 5.5. That makes the band 0.13 eV wide at half its height in the cold, and 0.20 eV at 300 K. The two states' parabolas cross 1.8 eV up, which is the classical barrier to capture without light. Any error in HSE06's gap passes into these energies. Stiff modes rule the phonons' mean energy, so the Huang–Rhys factor is a lower bound. This isn't the light of a transition within V's own d or f shells, which wasn't calculated. In our tests of an earlier version of this method in GaN, emission peaks were 0.15 to 0.9 eV too low, or 4 to 26% of its gap.", "Where V has a partly filled d or f shell, its levels are less sure, since r²SCAN misplaces such a shell.", "The chemical potentials rest on energies at 0 K in r²SCAN+rVV10, by our DFT code, of the elements, the host and any competing phases, each relaxed within its symmetry and searched for lower magnetic states in small cells. Those phases were picked from lists of known and predicted crystals by earlier calculations and learned potentials' estimates, so one may have been missed. Unmeasured cells that seem to be only the host with a little of the guest weren't counted.", "The formation energy depends only on the difference between the two chemical potentials, and other pairs may give the same."], "on HSE06": ["Our DFT code then relaxed the perfect cell and five of the defect's structures in HSE06, on the same lattice but without dispersion forces. The perfect cell's atoms moved by up to 0.01 Å, which gained 0.00 eV, and the defect's structures were given the same moves beforehand. The valence-band top and the gap of 1.42 eV are HSE06's by our DFT code for the crystal's own cell, whose atoms were relaxed likewise, but on a k-mesh and with its symmetry kept. That hardly changed the gap.", "At each structure's end our DFT code searched for a lower electronic state, with the net spin free. The atoms were held in that search, so it can miss a state that is lower only once they have moved. At a charge of +2 it found a state 0.20 eV lower, with a net moment of 0.0 μB, which isn't counted, since a carrier is in a band or a wide orbital there, which gains too much by exchange with itself in so small a cell.", "With r²SCAN+rVV10, VASP also relaxed the states that are stable or nearly so in a larger supercell, of 96 atoms whose images lie 14.8 Å apart, and corrected them likewise. That changed their energies by −0.13 eV at 0 and −0.06 eV at −1. In that cell they and the perfect crystal were last relaxed with four k-points in place of one, which by itself changed their energies by up to 0.04 eV. One more state was run in that cell, but at a charge of +1, a carrier that was held in the first cell didn't stay localised there by our test, which can be too strict, so its energy is less sure. HSE06 wasn't run in that cell, and its energies at those charges are given the same changes. Any other charge takes the change of the nearest one that was repeated.", "As the Fermi level rises through the gap, the defect's charge goes from 0 to −1. (0/−1) lies 0.88 eV above the valence-band top and 0.55 eV below the conduction-band bottom. No positive state was found to be stable in the gap.", "Counting from the valence-band top, the study from r²SCAN+rVV10's energies, in the same gap, has (0/−1) at 1.11 eV.", "At a charge of 0, with two unpaired electrons and 91% of the atoms' spin on one V, it has 1 As at 2.51 Å and 3 Sb at 2.67 Å, where Al had 1 As at 2.52 Å and 3 Sb at 2.65 Å. At a charge of −1, with three unpaired electrons and 91% of the atoms' spin on one V, it has 1 As at 2.54 Å and 3 Sb at 2.72 Å, where Al had 1 As at 2.52 Å and 3 Sb at 2.65 Å, and lies 0.3 Å off the site.", "The defect's own relaxation in HSE06 gained 0.01 eV at +2, 0.01 eV at +1, 0.00 eV at 0, 0.01 eV at −1 and 0.01 eV at −2.", "At a charge of −1 the defect can capture a hole from the valence-band top, which frees 0.88 eV. The atoms then move, by 2.7 amu^½ Å in mass-weighted distance, and give 0.16 eV to phonons, so the emission peaks at 0.72 eV. Of that relaxation, 0.02 eV is the correction for the cell's size, mostly for the ions' polarisation beyond it. The motion and its forces are only those within the cell. By the forces that set off that motion, the phonons' mean energy is 25 meV, and so the Huang–Rhys factor is 6.3. That makes the band 0.15 eV wide at half its height in the cold, and 0.22 eV at 300 K. The two states' parabolas cross 0.83 eV up, which is the classical barrier to capture without light. Any error in HSE06's gap passes into these energies. Stiff modes rule the phonons' mean energy, so the Huang–Rhys factor is a lower bound. This isn't the light of a transition within V's own d or f shells, which wasn't calculated. This hybrid's light, as it's calculated here, wasn't checked against measurement.", "Where V has a partly filled d or f shell, its levels are less sure, since its starting structures and spins come from semilocal functionals, and a hybrid too can misplace such a shell."], "on DD-RSH-CAM": ["Our DFT code then relaxed the perfect cell and five of the defect's structures in DD-RSH-CAM, on the same lattice but without dispersion forces. The perfect cell's atoms hardly moved. The valence-band top and the gap of 1.47 eV are DD-RSH-CAM's by our DFT code for the crystal's own cell, whose atoms were relaxed likewise, but on a k-mesh and with its symmetry kept. That hardly changed the gap. DD-RSH-CAM's share of exact exchange falls from 100% at short range to 10% at long range, which is the inverse of the crystal's electronic permittivity, and is half way between at 0.4 Å.", "At each structure's end our DFT code searched for a lower electronic state, with the net spin free. The atoms were held in that search, so it can miss a state that is lower only once they have moved. At a charge of +2 it found a state 0.91 eV lower, with a net moment of 0.0 μB, which isn't counted, since a carrier is in a band or a wide orbital there, which gains too much by exchange with itself in so small a cell.", "With r²SCAN+rVV10, VASP also relaxed the states that are stable or nearly so in a larger supercell, of 96 atoms whose images lie 14.8 Å apart, and corrected them likewise. That changed their energies by −0.13 eV at 0 and −0.06 eV at −1. In that cell they and the perfect crystal were last relaxed with four k-points in place of one, which by itself changed their energies by up to 0.04 eV. One more state was run in that cell, but at a charge of +1, a carrier that was held in the first cell didn't stay localised there by our test, which can be too strict, so its energy is less sure. DD-RSH-CAM wasn't run in that cell, and its energies at those charges are given the same changes. Any other charge takes the change of the nearest one that was repeated.", "As the Fermi level rises through the gap, the defect's charge goes from 0 to −1. (0/−1) lies 0.65 eV above the valence-band top and 0.82 eV below the conduction-band bottom. No positive state was found to be stable in the gap.", "Counting from the valence-band top, the study from r²SCAN+rVV10's energies, in HSE06's gap of 1.4 eV, has (0/−1) at 1.11 eV. That puts (0/−1) 0.32 eV below HSE06's conduction-band bottom.", "At a charge of 0, with two unpaired electrons and 90% of the atoms' spin on one V, it has 1 As at 2.53 Å and 3 Sb at 2.70 Å, where Al had 1 As at 2.51 Å and 3 Sb at 2.65 Å. At a charge of −1, with three unpaired electrons and 93% of the atoms' spin on one V, it has 1 As at 2.57 Å and 3 Sb at 2.76 Å, where Al had 1 As at 2.51 Å and 3 Sb at 2.65 Å, and lies 0.3 Å off the site.", "In DD-RSH-CAM some of the charge is in a band at a charge of +1 and −2, so those are left out.", "The defect's own relaxation in DD-RSH-CAM gained 0.01 eV at +2, 0.01 eV at 0 and 0.04 eV at −1.", "At a charge of 0 the defect can capture an electron from the conduction-band bottom, which frees 0.82 eV. The atoms then move, by 2.8 amu^½ Å in mass-weighted distance, and give 0.18 eV to phonons, so the emission peaks at 0.64 eV. Of that relaxation, 0.03 eV is the correction for the cell's size, mostly for the ions' polarisation beyond it. The motion and its forces are only those within the cell. By the forces that set off that motion, the phonons' mean energy is 26 meV, and so the Huang–Rhys factor is 7.0. That makes the band 0.16 eV wide at half its height in the cold, and 0.24 eV at 300 K. The two states' parabolas cross 0.57 eV up, which is the classical barrier to capture without light. Any error in DD-RSH-CAM's gap passes into these energies. Stiff modes rule the phonons' mean energy, so the Huang–Rhys factor is a lower bound. This isn't the light of a transition within V's own d or f shells, which wasn't calculated. This hybrid's light, as it's calculated here, wasn't checked against measurement.", "Where V has a partly filled d or f shell, its levels are less sure, since its starting structures and spins come from semilocal functionals, and a hybrid too can misplace such a shell."]}, "run_times": ["HSE06 single point, with a search for lower states, in our DFT code, 2 runs (48 atoms): 250 to 373 s each on 8 vCPUs (Intel Xeon).", "HSE06 relaxation, with a search for lower states, in our DFT code, 6 runs (48 atoms): 195 to 1,726 s each on 8 vCPUs (Intel Xeon).", "HSE06 band edges of the host in our DFT code, 2 runs (8 atoms): 8 to 31 s each on 16 vCPUs (AMD EPYC, Intel Xeon).", "HSE06 relaxation of the host's own cell in our DFT code (8 atoms): 12 s on 8 vCPUs (Intel Xeon).", "DD-RSH-CAM single point, with a search for lower states, in our DFT code, 2 runs (48 atoms): 455 to 1,015 s each on 8 vCPUs (Intel Xeon).", "DD-RSH-CAM relaxation, with a search for lower states, in our DFT code, 6 runs (48 atoms): 156 to 4,021 s each on 8 vCPUs (Intel Xeon).", "DD-RSH-CAM band edges of the host in our DFT code, 2 runs (8 atoms): 14 to 15 s each on 16 vCPUs (AMD EPYC).", "DD-RSH-CAM relaxation of the host's own cell in our DFT code (8 atoms): 22 s on 8 vCPUs (Intel Xeon).", "HSE06 single point of a reference in our DFT code, 2 runs (1 atoms): 7 to 14 s each on 8 vCPUs (AMD EPYC).", "r²SCAN+rVV10 single point, with a search for lower states, in our DFT code, 3 runs (48 atoms): 48 to 160 s each on 8 vCPUs (AMD EPYC, Intel Xeon).", "r²SCAN+rVV10 single point of a reference in our DFT code, 2 runs (1 atoms): 3 to 4 s each on 8 vCPUs (AMD EPYC)."]}